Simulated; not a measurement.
{"formula": "YBiSe3", "space_group": "R3m", "property": "orbital make-up of the electronic states", "method": {"name": "r²SCAN+rVV10, with Löwdin's projections of the states", "program": "our DFT code", "known_error": "In our tests on 61 crystals, our DFT code and VASP agreed within 0.05 eV on a centre and 1 point on a share nine times in ten, but another choice of orbitals often changes a share by 10 to 60% of itself, and typically moves a centre by 0.1 eV, or by 0.3 for an early metal's d and 0.7 for a metal's p."}, "notes": ["Our DFT code projects the states on free atoms' orbitals, made orthogonal by Löwdin's method, and our own script averages over energy, so counts and shares are approximate.", "A shell's centre is the mean energy of the middle 80% of its filled states, over all its element's atoms, and its marks are the means around their 10% and 90% points. Its count includes its share of the bonds, so a formally empty shell has one too.", "Energies are from the valence-band top, and states are counted down to −17 eV. A shell may have gaps between its marks, so its centre is a mean and needn't be a level. Weight in a distant band can pull a mark far out, and the centre too.", "The shares of the highest filled and the lowest empty state are means over any states that are degenerate with them. Those within 0.3 eV can differ, since a flatter band nearby can outweigh that state.", "The rest of the states lies in shells that aren't named, such as most elements' outer s, or in no orbital, as between the atoms. Most metals' empty p shells aren't projected on, so their neighbours' counts and shares take in part of that weight.", "The d shell of Y is wide enough to take in part of the neighbours' states, so its weight in the filled states can be too high.", "These states are calculated without spin–orbit coupling, which would split Bi 6p and Se 4p, and could mix or swap the make-up of the band edges.", "The remaining notes are on the crystal's structure and ground state.", "Without spin–orbit coupling, the gap in r²SCAN+rVV10 of a compound of Pb, Bi or Po can be far wider than the real one, as it is in PbTe and Bi₂Te₃.", "With spin–orbit coupling a gap in r²SCAN+rVV10 is usually too narrow, so it needn't be nearer the real one than the gap without."], "structure": {"cell": {"a": 4.126, "c": 29.045}, "sites": [["Y", "3a", 0, 0, 0], ["Bi", "3a", 0, 0, 0.201], ["Se", "3a", 0, 0, 0.3815], ["Se", "3a", 0, 0, 0.6048], ["Se", "3a", 0, 0, 0.8151]], "relaxed_in": "r²SCAN+rVV10", "starting_structure": "a calculated one, made by putting other elements into a structure from the Materials Project or the Crystallography Open Database and relaxing it with the learned potential PET-OMat"}, "values": {"filled_shells": {"Y 4d": {"electrons_per_atom": 1.8, "centre_eV": null, "lower_mark_eV": null, "upper_mark_eV": -0.9}, "Bi 6s": {"electrons_per_atom": 2.0, "centre_eV": -10.42, "lower_mark_eV": -13.7, "upper_mark_eV": -3.9}, "Bi 6p": {"electrons_per_atom": 2.3, "centre_eV": null, "lower_mark_eV": null, "upper_mark_eV": -1.7}, "Se 4p": {"electrons_per_atom": 4.6, "centre_eV": -2.07, "lower_mark_eV": -4.0, "upper_mark_eV": -0.8}}, "shares_within_0.3_eV_of_the_valence_band_top_percent": {"Se 4p": 83, "Bi 6s": 8, "Y 4d": 3, "Bi 6p": 2, "the rest": 3}, "shares_within_0.3_eV_of_the_conduction_band_bottom_percent": {"Bi 6p": 61, "Se 4p": 18, "Y 4d": 3, "the rest": 18}, "shares_of_the_highest_filled_state_percent": {"Se 4p": 80, "Bi 6s": 8, "Bi 6p": 4, "Y 4d": 4, "the rest": 4}, "shares_of_the_lowest_empty_state_percent": {"Bi 6p": 61, "Se 4p": 13, "Y 4d": 1, "the rest": 24}}, "ground_state": {"method": "r²SCAN+rVV10", "program": "our DFT code", "energy_above_hull_meV_per_atom": 36, "magnetic_order": "none"}, "notes_on_the_results": {"notes": ["Part of Y 4d lies far down, among the s bands, which pull its lower mark down to −10.8 eV, and can pull its centre too, which comes out at −2.78 eV, so neither is given as a value.", "Part of Bi 6p lies far down, among the s bands, which pull its lower mark down to −10.6 eV, and can pull its centre too, which comes out at −3.95 eV, so neither is given as a value."]}, "run_times": {"this_property": ["Our DFT code, r²SCAN+rVV10 single point with density of states (5 atoms, 7×7×7 k-mesh, 16×16×16 k-mesh for the density of states): 30 s on 16 vCPUs (AMD EPYC)."]}}